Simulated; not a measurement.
{"formula": "Sr7Re4O19", "space_group": "C2/m", "property": "a calculation that gave no result", "of": {"calculation": "magnetocrystalline anisotropy", "settings": {"functional": "r2SCAN", "self-consistent": false}}, "method": {"name": "magnetocrystalline anisotropy, for the crystal as relaxed in r²SCAN", "program": "dft"}, "notes": ["The remaining notes are on the crystal's structure and ground state.", "The ground state's band edges weren't searched for again with spin–orbit coupling, so its gap with that may be too wide. The ground state's two gaps alone don't show whether spin–orbit coupling has inverted the bands.", "The magnetic orders were compared without spin–orbit coupling, which is strong on Re, and can change which is lowest.", "r²SCAN can choose the wrong magnetic order, or give one to a crystal that really has none."], "caution": "The crystal's structure or ground state is in some doubt; see the notes after the results.", "structure": {"cell": {"a": 13.668, "b": 5.581, "c": 10.385, "beta": 98.59}, "sites": [["Sr", "2a", 0, 0, 0], ["Sr", "4i", 0.0841, 0, 0.6655], ["Sr", "4i", 0.2904, 0, 0.9107], ["Sr", "4i", 0.3601, 0, 0.5437], ["Re", "4i", 0.17, 0, 0.2814], ["Re", "4i", 0.4657, 0, 0.1763], ["O", "2b", 0, 0.5, 0], ["O", "4i", 0.1017, 0, 0.4291], ["O", "4i", 0.1952, 0, 0.1151], ["O", "4i", 0.4543, 0, 0.3538], ["O", "8j", 0.0704, 0.2558, 0.2156], ["O", "8j", 0.1248, 0.255, 0.8741], ["O", "8j", 0.2436, 0.2603, 0.6532]], "relaxed_in": "r²SCAN", "starting_structure": "a measured one from the Crystallography Open Database"}, "ground_state": {"method": "r²SCAN", "program": "dft", "energy_above_hull_meV_per_atom": 0, "magnetic_order": "antiferromagnetic"}, "notes_on_the_results": {"notes": ["The anisotropy is not settled, since second variation couldn't be solved, and self-consistent runs alone aren't made for an order of so low a symmetry. The finest k-mesh has 30 points, with a smearing of 0.05 eV.", "The remaining notes are on the crystal's structure and ground state.", "In its magnetic order, a distortion strains the crystal by up to 0.2% and shifts atoms by up to 0.01 Å, which is averaged out in the structure that is given.", "Without a U, the gap in r²SCAN of a compound with moments on an open d shell can be several times too narrow."]}, "run_times": {"this_calculation": ["r²SCAN single point with force-theorem magnetic anisotropy, stopped by an error (60 atoms, 30 k-points, spin-polarised): 9.5 min on 16 vCPUs (AMD EPYC).", "r²SCAN single point (60 atoms, 30 k-points, spin-polarised): 3.5 min on 16 vCPUs (AMD EPYC).", "pymatgen, Ewald sums of magnetic dipoles: 1 s on 4 vCPUs (AMD EPYC).", "Together these used 3.5 vCPU-hours."]}}